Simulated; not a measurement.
{"formula": "HfO2", "space_group": "Pbca", "property": "point defect", "of": {"defect": "interstitial Li"}, "method": {"name": "HSE06 supercell at one k-point, with the atoms relaxed from where r²SCAN left them after a search in PBEsol, and corrected for its size, with r²SCAN's changes of energy in a larger supercell of 192 atoms", "program": "VASP 6.6.1, with our DFT code for the band gap and the permittivities, and pydefect 0.10.1 for the correction", "known_error": "This sort of defect wasn't checked systematically, but donors' levels deeper than 0.1 eV were 0.3 eV from measured ones on average, and anion vacancies' 0.5 eV; those tests had no larger supercell and no relaxation in the hybrid."}, "notes": ["Charges from +1 to −1 were calculated, in a supercell of 96 atoms whose images lie 10.5 Å apart. There, at one mean-value k-point, away from Γ, VASP relaxed 13 defect structures with PBEsol, and then, with r²SCAN, the best at each charge that the defect held. A relaxation stops, often at its first step in the second functional, once it is predicted to gain under 4 meV more in the first or 8 meV in the second, and that gain is counted. One that runs out of steps may have up to 50 meV left. The size correction (after Kumagai and Oba) uses a static permittivity of 19 to 23 by axis.", "Only its likeliest places were calculated, so a lower one may have been missed. Only the nearest neighbours are listed, so longer bonds may be left out.", "The remaining notes are on the crystal's structure and ground state.", "The measured crystal that matches it was made under high pressure, and may be only metastable at normal pressure.", "A real form can lie above another if it is made at high pressure or temperature. DFT can also misrank two forms, as r²SCAN puts rutile above anatase, and hcp Co above bcc.", "The gap in r²SCAN is typically 20 to 30% too narrow, by our tests."], "caution": "Some of these results are doubtful; see the notes after them.", "values": {"host_band_gap_eV": 5.97, "stable_charges": null, "transition_levels": null}, "structure": {"cell": {"a": 5.063, "b": 10.012, "c": 5.23}, "sites": [["Hf", "8c", 0.2453, 0.1155, 0.0351], ["O", "8c", 0.0023, 0.0229, 0.7385], ["O", "8c", 0.1275, 0.7102, 0.3742]], "relaxed_in": "r²SCAN", "starting_structure": "a measured one from the Crystallography Open Database"}, "ground_state": {"method": "r²SCAN", "program": "our DFT code", "energy_above_hull_meV_per_atom": 15, "magnetic_order": "none"}, "notes_on_the_results": {"notes": ["VASP then relaxed the perfect cell and four of the defect's structures in HSE06, on the same lattice. The perfect cell's atoms moved by up to 0.01 Å, which gained 0.01 eV, and the defect's structures were given the same moves beforehand. The valence-band top is the perfect cell's highest level, moved by r²SCAN's step from its k-point to the true top, and the gap of 6.0 eV is HSE06's by our DFT code. These values leave out spin–orbit coupling, which hardly changes the ground state's gap.", "The study in r²SCAN has these doubts. At a charge of 0 the electron is loosely trapped. In our tests such ones came out up to 1.1 eV deeper than in HSE06, so that charge's energy and levels aren't settled. A charge more negative than 0 would be unusual for this defect, and isn't counted. Whether a charge more negative than 0 is stable isn't known, since that turns on an energy that this method can't give. The hybrid started only from its structures, so a level beside a charge of −1 isn't settled here either.", "With r²SCAN, VASP also relaxed the states that are stable or nearly so in a larger supercell, of 192 atoms whose images lie 14.2 Å apart, and corrected them likewise. That changed their energies by 0.00 eV at +1, 0.00 eV at 0 and +0.04 eV at −1. HSE06 wasn't run in that cell, and its energies at those charges are given the same changes.", "As the Fermi level rises through the gap, the defect's charge seems to go from +1 to −1. (+1/−1) isn't settled, and came out 5.53 eV above the valence-band top and 0.44 eV below the conduction-band bottom. It takes more than one electron at once, but there the charge 0 lies 0.01 eV higher, so near that a negative U isn't shown.", "Counting from the valence-band top, the study from r²SCAN's energies, in the same gap, has (+1/0) at 5.42 eV; (0/−1) unsettled at 5.46 eV. That study's energy at a charge of 0 isn't plain r²SCAN's, whose self-interaction tends to spread a carrier. The trapped electron's energy is taken from its orbital, as calculated in the same structure without that carrier. Not all of that study's levels are settled.", "At a charge of +1, it has 4 O at 1.74 to 1.99 Å. At a charge of −1, it has 5 O at 1.79 to 2.10 Å.", "The defect's own relaxation in HSE06 gained 0.00 eV at +1, 0.03 eV at 0 and 0.02 eV at −1. With self-interaction taken out, the study in r²SCAN traps an electron 0.55 eV from the conduction-band bottom, at a charge of 0. Methods can differ by half an eV or more on such a carrier, even on one structure.", "The following capture's numbers are only for information, and aren't settled, since one of its two states isn't counted as stable. At a charge of −1 the defect can capture a hole from the valence-band top, which frees 5.52 eV. The atoms then move, by 2.5 amu^½ Å in mass-weighted distance, and give 0.85 eV to phonons, so the emission peaks at 4.67 eV. Of that relaxation, 0.30 eV is the correction for the cell's size, mostly for the ions' polarisation beyond it. The motion and its forces are only those within the cell. By the forces that set off that motion, the phonons' mean energy is 64 meV, and so the Huang–Rhys factor is 13. That makes the band 0.55 eV wide at half its height in the cold, and 0.60 eV at 300 K. The two states' parabolas cross 6.5 eV up, which is the classical barrier to capture without light. Any error in HSE06's gap passes into these energies. This capture is at the level (0/−1), 5.52 eV above the valence-band top and 0.45 eV below the conduction-band bottom. That isn't among the levels above, since the state at a charge of 0 misses being stable by 0.01 eV where it comes nearest. In that state, with one unpaired electron and 58% of the atoms' spin on two Hf, it has 5 O at 1.76 to 2.10 Å.", "At a charge of −1 the defect has more electrons than its kind usually holds. The extra electrons may be trapped on the host's atoms beside it, and no run shows whether they would be lower if trapped far away.", "HSE06 often makes so wide a gap too narrow, by a few tenths of an eV or, in the widest, by over 2 eV, so levels may lie further from one edge or both than is given, and one just inside the true gap may be missed.", "The remaining notes are on the crystal's structure and ground state.", "The crystal lies 15 meV per atom above another structure of this formula, a measured one (COD 1528988) in space group P2_1/c."]}, "run_times": {"this_property": ["Our DFT code, r²SCAN single point (24 atoms, 48 k-points): 27 s on 4 vCPUs (AMD EPYC 7R43).", "Our DFT code, HSE06 single point with band energies (24 atoms, 18 k-points, bands at 8 k-points): 4.3 min on 16 vCPUs (Intel Xeon).", "Our DFT code, r²SCAN single point with band energies (24 atoms, 64 k-points, bands at 4 k-points): 20 s on 4 vCPUs (AMD EPYC).", "Our DFT code, r²SCAN DFPT Γ-point phonons, permittivity and Born charges with their ground state (24 atoms, 48 k-points, further k-points of its own for the field's response): 2.5 min on 4 vCPUs (AMD EPYC 9R05).", "pydefect, finite-size charge corrections, 28 runs: 2 to 5 s each on 4 vCPUs (AMD EPYC), summing to 91 s.", "Its runs, timed or not, include those on the perfect crystal, and the semilocal search for the defect's structures."]}}